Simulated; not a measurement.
{"formula": "LiMnPO4", "space_group": "Pnma", "property": "magnetic ordering temperature, exchange couplings and magnons", "method": {"name": "r²SCAN+U (U = 1.7 eV on Mn) fit to collinear orders' energies, with a classical Monte Carlo", "program": "The DFT code and UppASD 6.0.2", "known_error": "On oxides and fluorides with a U it was mostly too low, and came within a quarter of the measured ordering temperature for 7 of 9 in our first test but only 1 of 11 in a second, where it gave 0.1 to 2 times the measured one, and it was far too high for a ferromagnetic iodide."}, "notes": ["The couplings are from the energies of collinear orders, with the relaxed crystal held. 15 runs were made, in cells of up to 56 atoms. The k-meshes have 16 to 36 points.", "The magnons are from linear spin-wave theory without anisotropy.", "The Curie–Weiss temperature is much rougher than an ordering temperature, and can have the wrong sign where couplings compete.", "A coupling's neighbours are the number of such pairs that an atom of its first site has, on average.", "With the same couplings, quantum spins S would have mean-field and Curie–Weiss temperatures (S + 1)/S times as large as these classical ones.", "With a U the couplings and magnons may still be too strong. Classical spins order too low, which can hide that in the temperature.", "The remaining notes are on the crystal's structure and ground state.", "In our tests on oxides of divalent Mn or Ni, the gap in r²SCAN with a U was mostly too narrow, by up to 1.8 eV.", "r²SCAN+U can choose the wrong magnetic order, or give one to a crystal that really has none."], "values": {"neel_temperature_K": 30, "mean_field_temperature_K": 45, "curie_weiss_temperature_K": -55, "model_keeps_the_order": true, "magnon_bandwidth_meV": 5.0, "fastest_magnon_speed_km_per_s": 2.1, "slowest_magnon_speed_km_per_s": 1.4, "mean_spins_with_what_they_induce_μB": {"Mn": 5.0}, "chief_couplings": [{"pair": "Mn–Mn", "distance_Å": 3.91, "neighbours": 4, "spins": "opposed", "J_meV": -2.71}, {"pair": "Mn–Mn", "distance_Å": 4.73, "neighbours": 2, "spins": "parallel", "J_meV": -0.07}, {"pair": "Mn–Mn", "distance_Å": 5.51, "neighbours": 2, "spins": "opposed", "J_meV": -1.03}, {"pair": "Mn–Mn", "distance_Å": 5.62, "neighbours": 2, "spins": "parallel", "J_meV": -0.05}, {"pair": "Mn–Mn", "distance_Å": 5.85, "neighbours": 2, "spins": "parallel", "J_meV": -0.07}, {"pair": "Mn–Mn", "distance_Å": 6.11, "neighbours": 2, "spins": "parallel", "J_meV": -0.42}, {"pair": "Mn–Mn", "distance_Å": 6.62, "neighbours": 2, "spins": "opposed", "J_meV": -0.03}]}, "measured": ["The measured magnetic order is antiferromagnetic, collinear, at 5 K, by neutron diffraction, on a single crystal (Li et al., arXiv:0904.2580, 2009).", "The measured Néel temperature is 33.9 K, by neutron diffraction, on a single crystal (Li et al., arXiv:0904.2580, 2009).", "The measured Weiss temperature is −65 ± 5 K, from the magnetic susceptibility, on a single crystal (Neef et al., arXiv:1702.01138, 2017).", "A real order can be non-collinear, or repeat over a longer distance than any of the few arrangements that are calculated.", "A measured Weiss temperature is the intercept of a fit, and depends on the range that is fitted and on the crystal field as well as on the exchange.", "Measured: Curie-Weiss temperature -80 K (orthorhombic).", "Measured: Curie-Weiss temperature -65 K (give or take 5, from the magnetic susceptibility, on a single crystal).", "Measured: Néel temperature 35 K (orthorhombic)."], "structure": {"cell": {"a": 10.44, "b": 6.105, "c": 4.728}, "sites": [["Li", "4a", 0, 0, 0], ["Mn", "4c", 0.2192, 0.25, 0.47], ["P", "4c", 0.4091, 0.25, 0.9087], ["O", "4c", 0.046, 0.25, 0.7141], ["O", "4c", 0.4054, 0.25, 0.2311], ["O", "8d", 0.1603, 0.549, 0.2762]], "relaxed_in": "r²SCAN+U (U = 1.7 eV on Mn)", "starting_structure": "a measured one from the Crystallography Open Database"}, "ground_state": {"method": "r²SCAN+U", "program": "dft", "energy_above_hull_meV_per_atom": 0, "magnetic_order": "antiferromagnetic"}, "notes_on_the_results": {"notes": ["They are fitted to E = −Σ J e·e over pairs of unit vectors, so a positive J favours parallel spins. There are 7 couplings, out to 6.6 Å, which take in those of longer bonds. The fit misses the energies by 0.00 meV per spin, where those energies span 13 meV per spin.", "All of one atom's couplings add up to: Mn +11.7 meV. In such a sum each counts as positive where it favours this order. In the model, parallel spins lie 13 meV per spin above this order, with the structure held.", "In the model this order is stable against every small turn, so no spiral, canting or other order lies lower."]}, "run_times": {"this_property": ["r²SCAN+U single point, 3 runs (28 atoms, 36 k-points, spin-polarised): 18 to 30 s each on 4 vCPUs (AMD EPYC), summing to 71 s.", "r²SCAN+U single point, 12 runs (spin-polarised): from 8 s (28 atoms, 36 k-points) to 17 s (56 atoms, 16 k-points) on 16 vCPUs (AMD EPYC), summing to 2.7 min.", "UppASD, classical Heisenberg Monte Carlo temperature scan with the model's ground state and spin waves (4 spins and 32 couplings per cell, supercells of some thousands of spins): 23 s on 16 vCPUs (AMD EPYC).", "Together these used 54 vCPU-minutes."]}}